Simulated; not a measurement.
{"property": "core-level binding energies and their shifts (XPS)", "surface": "bare anatase TiO₂(101)", "species": "acetone (acetone), adsorbed whole. Its O is bonded to 1 Ti of the surface.", "structure_from": "r²SCAN+rVV10 in our DFT code relaxed it, after a search with a learned potential. It's the lowest structure found in which the adsorbate stays whole, and its reactions, which may lead lower, weren't searched for. In that functional it lies at -1.19 eV from the clean slab and the free adsorbate.", "series": ["Core levels after adsorption of acetone on bare oxides, changing the oxide"], "slab": "The slab was cut from the bulk crystal, with 4 corrugated layers, of which the lowest is held. Its back is bare and relaxed. Here its cell has 97 O, 48 Ti, 3 C and 6 H in all, on 1.16 nm², which makes 0.86 of the added species per nm².", "definition": "A binding energy is the energy that takes one electron out of that atom's core shell, with the other electrons relaxed and the nuclei held, as in the main line of an X-ray photoelectron spectrum (XPS). It counts from the clean face's vacuum level, with the substrate's own lines held where they are on the clean face, as spectra are aligned in practice. A measured spectrum counts from the sample's Fermi level, and so lies several eV lower, so it's the distances between the lines here, the substrate's included, that compare with one. A shift is this line less the other, so that a positive one is a higher binding energy. Its initial-state part is the change in the depth of the shell's Kohn–Sham level without a hole, and its final-state part is the rest, which is negative where the hole is better screened. Satellites, multiplets and vibrations are left out.", "method": "Plane-wave PAW DFT in VASP 6.6.1, in r²SCAN, HSE06 and PBEsol, all on that one structure, with a cutoff of 450 eV, real-space projectors, Gaussian smearing of 0.05 eV, the Γ point, and the Coulomb kernel cut off across the vacuum. The PAW files are O, Ti_sv, C and H. Each energy is the difference of two self-consistent total energies, with and without the hole (ΔSCF). The hole is spherical and has no spin, and the rest of the core is frozen. The runs have no spin. The electron leaves the slab. Our own classical correction turns the thin slab, with a hole in every cell, into a thick solid with one hole. It treats the hole as a charge in a layered dielectric (after Komsa and Pasquarello, Phys. Rev. Lett. 110, 095505, 2013), whose permittivity is the slab's own answer to a field in r²SCAN. With a hole the bands' fillings are held, with few or no empty bands, so VASP's warnings of too few bands and of their order are expected. The energy is minimised until a step gains under 3 meV, or for at most 16 steps (twice, if those still gain over 30), in PBEsol from the ground state's orbitals, and then in each other functional from the last one's. That aims at the state which grows out of the ground state, though where the hole pulls an empty level down, electrons can drift into it. Charges are Bader's, from critic2, and count the hole's own. They're only a rough guide to a shift, since a hole makes its atom's basin swell, and the border between two atoms of one element moves easily. So a species' gain of Bader electrons overstates what the hole draws from the slab, most of all where its atom is bonded to the surface. A bond here is a distance within about 0.4 Å of the sum of two covalent radii.", "scale": "The calculation gives only differences, so each functional is made to match one measured line of each element, which no shift depends on: O 1s at 539.9 eV in H2O gas (as given by Ozaki et al., 2016); C 1s at 290.84 eV in CH4 gas (as given by Wang and Chong, 2025); Ti 2p3/2 at 453.8 eV from the Fermi level in titanium (as given by the X-Ray Data Booklet), with HSE06 made to match r²SCAN on TiCl4 gas instead. ", "known_errors": "Our lab check was on OH, water and small molecules on oxides, half of them on TiO₂. r²SCAN missed 14 measured shifts between two lines of one element in one sample by 0.30 eV on average, or 11% of their mean size (HSE06 by 0.31 eV and PBEsol by 0.29 eV), and by 1.1 at most, and had the right sign in 14 of the 14 of 0.2 eV or more. It missed 4 distances between lines of unlike elements by 0.34 eV on average, or 0.16% (HSE06 by 0.26 eV and PBEsol by 0.53 eV), and by 0.5 at most. That met our own marks. A transition metal's own line in a compound is less sure: r²SCAN missed 6 measured shifts of Ti, Cr, Fe and Co between gases by 0.45 eV on average, or 18% (HSE06 by 0.30 eV). The scale of Ti is set in a metallic crystal, and carries over to other materials less well. On such scales r²SCAN's binding energies of gases were off from measurements by -0.1 to +0.1 eV for Sn, -1.2 to -0.3 eV for Ti, -1.1 to -0.3 eV for Cr, +0.3 to +0.4 eV for Fe and +0.2 to +0.9 eV for Co (at most 0.3%), and no other element was tested. A distance between such a line and another element's has that error too, and shifts between like compounds should be surer. On the molecules by which we chose the PAW files, r²SCAN's shifts differed on average from those of all-electron PySCF, whose whole core relaxes, by 0.03 eV for O (2%; 8 molecules; 0.05 eV in the final-state part alone), 0.05 eV for C (1%; 10 molecules; 0.03 eV in the final-state part alone) and 0.09 eV for Ti (3%; 3 molecules; 0.10 eV in the final-state part alone). In tests on a few insulators and semiconductors, a line moved by 0.03 eV on average and 0.16 at most with the holes twice as far apart, at the same coverage (21 holes, in PBEsol); by 0.03 eV on average and 0.10 at most with a thicker slab (9 holes, in PBEsol); by 0.01 eV on average and 0.08 at most with a finer k-mesh (15 holes, in PBEsol); by 0.03 eV on average and 0.13 at most with a cutoff of 600 eV and exact projectors (9 holes, in r²SCAN). Between our thin slabs of one compound, the distance of the substrate's own lines from each other varies by up to about 0.4 eV (0.7 in SrTiO₃). No shift of a surface species from a free molecule was checked against measurements, and such a one also has the error of the face's vacuum level. The lines are for this coverage, and include the field of the species in the other cells. In three PBEsol tests outside metals, a quarter of the coverage moved a line by 0.14 to 0.37 eV, or 14 to 27% of the species' change to the vacuum level. A line also depends on its structure: bonds 0.02 Å shorter moved one molecule's Hf 4f by 0.22 eV.", "substrate": {"about": "Its own lines are of a hole on one atom near the clean slab's middle, which is only 6 Å under its outermost atoms, moved by their initial-state shifts to the mean of that element's atoms there.", "binding_energy_eV": {"Ti 2p3/2": {"r²SCAN": 463.4, "HSE06": 463.7, "PBEsol": 462.98}, "O 1s": {"r²SCAN": 535.58, "HSE06": 535.64, "PBEsol": 535.67}}, "electronic_permittivity_in_the_slab's_middle_in_r²SCAN": 5.3, "change_of_the_vacuum_level_from_the_clean_face's_in_r²SCAN_eV": -1.11}, "lines": [{"line": "O 1s", "atom": "O1", "which_is": "O in acetone, bonded to C, and to Ti of the surface", "atoms_like_it_with_itself": 1, "bond_lengths_ang": {"C": [1.23], "surface Ti": [2.16]}, "height_over_the_clean_face's_outermost_heavy_atom_ang": 1.2, "binding_energy_eV": {"r²SCAN": 538.27, "HSE06": 538.34, "PBEsol": 538.26}, "shifts": [{"from": "the substrate's own line", "eV": {"r²SCAN": 2.68, "HSE06": 2.7, "PBEsol": 2.59}, "initial-state_part_in_r²SCAN_eV": 1.02, "final-state_part_in_r²SCAN_eV": 1.66}, {"from": "free acetone's O bonded to C", "eV": {"r²SCAN": 0.49, "HSE06": 0.54, "PBEsol": 0.38}, "initial-state_part_in_r²SCAN_eV": 2.11, "final-state_part_in_r²SCAN_eV": -1.62}], "in_r²SCAN": {"bader_charge_without_and_with_the_hole_e": [-1.21, -0.71], "species'_gain_of_bader_electrons_with_the_hole": 0.15, "correction_for_the_hole's_images_already_included_eV": 3.54}}, {"line": "C 1s", "atom": "C2", "which_is": "C in acetone, bonded to O and 2 C", "atoms_like_it_with_itself": 1, "bond_lengths_ang": {"O": [1.23], "C": [1.49, 1.49]}, "height_over_the_clean_face's_outermost_heavy_atom_ang": 2.0, "rerun": "So r²SCAN and HSE06 were run again from r²SCAN's own ground state, which stops sooner, with less of that transfer, and those are the values here. Where a transfer is real, the first value may be the better one. PBEsol's correction for the images takes the new dipole too. At first r²SCAN gave 293.66 eV.", "doubt": "Its energy was slow to settle, probably as electrons drifted into a level that the hole pulls down. So every functional's value may include some or all of that transfer, and a measured line may be split, or lie higher. ", "binding_energy_eV": {"r²SCAN": 293.83, "HSE06": 294.15, "PBEsol": 293.64}, "shifts": [{"from": "free acetone's C bonded to O and 2 C", "eV": {"r²SCAN": 0.13, "HSE06": 0.31, "PBEsol": -0.06}, "initial-state_part_in_r²SCAN_eV": 1.95, "final-state_part_in_r²SCAN_eV": -1.82}], "in_r²SCAN": {"bader_charge_without_and_with_the_hole_e": [0.96, -0.03], "species'_gain_of_bader_electrons_with_the_hole": 0.31, "correction_for_the_hole's_images_already_included_eV": 3.49}}, {"line": "C 1s", "atom": "C3", "which_is": "C in acetone, bonded to 3 H and C", "atoms_like_it_with_itself": 2, "bond_lengths_ang": {"H": [1.09, 1.09, 1.1], "C": [1.49]}, "height_over_the_clean_face's_outermost_heavy_atom_ang": 2.7, "binding_energy_eV": {"r²SCAN": 291.1, "HSE06": 291.18, "PBEsol": 291.02}, "shifts": [{"from": "free acetone's C bonded to 3 H and C", "eV": {"r²SCAN": -0.02, "HSE06": 0.02, "PBEsol": -0.11}, "initial-state_part_in_r²SCAN_eV": 1.15, "final-state_part_in_r²SCAN_eV": -1.17}], "in_r²SCAN": {"bader_charge_without_and_with_the_hole_e": [-0.07, -1.16], "species'_gain_of_bader_electrons_with_the_hole": 0.1, "range_of_the_like_atoms'_initial-state_shifts_from_this_one_eV": [0.0, 0.13], "correction_for_the_hole's_images_already_included_eV": 3.74}}, {"line": "Ti 2p3/2", "atom": "Ti4", "which_is": "surface Ti bonded to 5 O, and to O of the species", "atoms_like_it_with_itself": 1, "bond_lengths_ang": {"O": [1.82, 1.85, 1.97, 1.98, 2.07], "species O": [2.16]}, "height_over_the_clean_face's_outermost_heavy_atom_ang": -0.7, "binding_energy_eV": {"r²SCAN": 463.47, "HSE06": 463.75, "PBEsol": 463.04}, "shifts": [{"from": "the substrate's own line", "eV": {"r²SCAN": 0.07, "HSE06": 0.06, "PBEsol": 0.06}, "initial-state_part_in_r²SCAN_eV": -0.11, "final-state_part_in_r²SCAN_eV": 0.18}], "in_r²SCAN": {"bader_charge_without_and_with_the_hole_e": [2.31, 2.11], "correction_for_the_hole's_images_already_included_eV": 3.11}}], "agreement_of_the_functionals": {"shifts_whose_sign_they_agree_on": 2, "shifts_whose_sign_they_disagree_on": 0, "other_shifts_within_0.1_eV_of_zero_in_one_or_more": 3, "their_mean_span": "0.16 eV, or 23% of the shifts' mean size"}, "clean_face's_top_atoms'_binding_energies_in_r²SCAN_eV": ["O bonded to 2 Ti, 0.0 Å deep: 535.58", "Ti bonded to 5 O, 0.9 Å deep: 463.26", "O bonded to 3 Ti, 0.6 Å deep: 535.92", "Ti bonded to 6 O, 1.4 Å deep: 463.46", "O bonded to 3 Ti, 1.4 Å deep: 535.66", "O bonded to 3 Ti, 2.4 Å deep: 536.18"], "structure": {"about": "In Å, with z along the outward normal. The atoms with lines are numbered, and the rest of the species and the slab's nearest atoms follow.", "cell_ang": [[11.325, 0.0, 0.0], [0.0, 10.247, 0.0], [0.0, 0.0, 27.0]], "atoms": ["O1 0.00 0.00 0.00", "C2 -0.74 -0.56 0.80", "C3 -0.25 -1.76 1.53", "Ti4 0.00 1.00 -1.91", "C -2.11 -0.06 1.10", "H -1.06 -2.47 1.69", "H 0.57 -2.22 0.99", "H 0.10 -1.45 2.52", "H -2.82 -0.74 0.60", "H -2.26 0.96 0.74", "H -2.32 -0.13 2.17", "O -0.01 2.65 -1.13", "O -0.01 1.97 -3.49", "O 1.91 0.53 -1.90", "O -1.92 0.52 -1.91", "O 0.00 -0.92 -2.65", "O 1.87 -2.50 -1.20", "O -1.87 -2.48 -1.21", "Ti 0.00 3.77 -2.58", "O -3.76 2.60 -1.19", "Ti 1.88 -1.31 -2.63", "Ti -1.88 -1.31 -2.66", "Ti -3.79 1.01 -2.09", "O -3.78 -0.95 -2.62"]}, "run_times": ["the ground state of a slab in VASP, in PBEsol and then r²SCAN and then HSE06, with its answer to a field (154 atoms): 4,983 s on 16 vCPUs (AMD EPYC).", "a core hole of a slab in VASP, in PBEsol and then r²SCAN and then HSE06, 4 runs (154 atoms): 1,945 to 3,667 s each on 16 vCPUs (AMD EPYC, Intel Xeon).", "a core hole of a slab in VASP, in r²SCAN and then HSE06 (154 atoms): 4,316 s on 16 vCPUs (AMD EPYC)."]}